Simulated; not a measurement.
{"formula": "In3Se2", "space_group": "Fdd2", "property": "plasma frequency and Fermi velocity", "method": {"name": "r²SCAN+rVV10", "program": "The DFT code and BoltzTraP2 26.3.1", "known_error": "In our tests on 28 metals, its plasma frequencies missed the measured ones by 13% in the median and were mostly too high, most of all in the magnets Fe and FeSn, at 1.7 and 2.6 times the measured."}, "notes": ["BoltzTraP2 interpolated the bands from 1057 irreducible k-points. The sums over the Fermi surface are at 300 K, without spin–orbit coupling. The plasma frequency is Drude's, unscreened. All electrons are taken to have one mean free path λ, which isn't calculated. Correlations that make electrons heavier are left out."], "caution": "The crystal's structure or ground state is in some doubt; see the notes after the results.", "values": {"plasma_frequency_eV": 2.43, "rms_fermi_velocity_1e5_m_per_s": 6.2, "resistivity_times_mean_free_path_1e-16_ohm_m2": 53.2, "lowest_plasma_frequency_eV": 1.98, "highest_plasma_frequency_eV": 2.94, "resistivity_times_mean_free_path_along_best_axis_1e-16_ohm_m2": 40.5, "resistivity_times_mean_free_path_along_worst_axis_1e-16_ohm_m2": 70.3}, "structure": {"cell": {"a": 12.153, "b": 13.125, "c": 6.391}, "sites": [["In", "8a", 0, 0, 0], ["In", "16b", 0.0522, 0.1451, 0.4595], ["Se", "16b", 0.1034, 0.1922, 0.8751]], "relaxed_in": "r²SCAN+rVV10", "starting_structure": "a calculated one from the Alexandria database"}, "ground_state": {"method": "r²SCAN+rVV10", "program": "dft", "energy_above_hull_meV_per_atom": 99, "magnetic_order": "none"}, "notes_on_the_results": {"notes": ["The plasma frequency is 2.94 eV along a, 2.28 along b and 1.98 along c, with a root mean square of 2.43. On their own k-mesh, these sums have 0.15 states per eV and atom at the Fermi level.", "The resistivity times λ is 40.5 × 10⁻¹⁶ Ω m² along a, 57.2 along b and 70.3 along c, with a harmonic mean of 53.2.", "The remaining notes are on the crystal's structure and ground state.", "Another structure of this formula, one from Alexandria in space group R-3m, lies 57 meV per atom below the crystal."]}, "run_times": {"this_property": ["r²SCAN+rVV10 single point with band energies, 7 runs (10 atoms, 192 k-points): from 12 s (bands at 69 k-points) to 58 s (bands at 1,057 k-points) on 16 vCPUs (AMD EPYC), summing to 3.9 min.", "BoltzTraP2, band interpolation and Boltzmann transport, 4 runs (10 atoms, 2 bands): from 4 s (69 irreducible k-points) to 8 s (1,057 irreducible k-points) on 4 vCPUs (AMD EPYC), summing to 20 s.", "Together these used 63 vCPU-minutes."]}}